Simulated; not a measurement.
{"step": "WF6* + H* → WF5* + HF*", "covered_by": "H*, 9 in the cell, or 7.2 a nm²", "face": "tetragonal WSi₂(112)", "about": "Part of a network of reactions for the thermal atomic layer deposition of WSi2 on itself. The slab was cut from the crystal at rev-vdW-DF2's lattice (a = 3.226, c = 7.858 Å), and is 8.4 Å thick, with its lowest 57% of atoms held and Si outermost. In rev-vdW-DF2 it had the lowest surface energy of 19 endings of 9 low-index faces that aren't polar, each in its smallest cell, at chemical potentials midway between those of the film's equilibria with its two neighbouring solids. In rev-vdW-DF2's tests of this slab with Cl, CO and an adatom, a finer k-mesh than the energies' moved an energy of adsorption by up to 0.005 eV (0.3%), a wider cell (where the site was the same) by 0.04 eV (2.4%), and more held layers by 0.09 eV (5.5%), where the percentages are of those energies' mean size. Its outer atoms shift off their symmetric places, in patterns that lie within 0.02 eV a cell of one another. The film is taken to be this form of the crystal, though it may grow in another, or be amorphous.", "method": "Plane-wave PAW DFT in our DFT code. rev-vdW-DF2 made the structures and vibrations, from starts that learned potentials proposed, and r²SCAN+rVV10, optB88-vdW and RPBE are single points on those structures. optB88-vdW is close kin to rev-vdW-DF2, so their agreement shows little. RPBE has no dispersion, so it binds large fragments too weakly, to the slab and to each other. A star marks what is adsorbed. Energies are electronic, with no zero-point energy unless they say so. PET-MAD ran with D3 dispersion. The slab is W24Si60, with its lowest 48 atoms held, in a cell of 1.24 nm² by 27.5 Å, with a dipole correction. Its k-mesh is 2×2 shifted for structures and 3×3 for energies, which are extrapolated from a Gaussian smearing of 0.2 eV. Each energy had a search for lower electronic states. rev-vdW-DF2's also tested for a magnet, and the other methods have spin only where it found one. In a bond or a structure the slab's atoms are marked (s) and the layer's (l), and z is from the slab's highest atom under the layer alone. Atoms count as bonded within 1.22 times the sum of their covalent radii plus 0.1 Å, and hollows of different stacking aren't told apart. Wavenumbers are with the slab held still, so by the reduced mass the stretch of a bond to one of its atoms is too low, by up to about half where that atom is much the lighter. The layer is held still too, so the stretch of a heavy atom's bond to one of its light atoms can be several times too low. The layer's copies are spectators, and whatever the equation names is added to them. Every structure has that same count, which stay whole on the slab but are arranged anew, and its energy is taken against the layer alone, as its own search arranged it, which needn't be the lowest way. What is added can squeeze the spectators into the rest of a small cell, which can cost more than on a wide face at this coverage. Only a metal atom that is added, bare or in a complex, may bond to spectators, and not if one of its ligands is their like. Any other bond to one counts as another species, and so as another step. Whether such a layer would form, or last at a process's temperature, isn't tested here. Each reactant and product is at its lowest found, in a cell of its own with the whole layer. But WF6* was sought by landing the free molecule, so a lower form may lie behind a barrier. A path may pass through such a form, and the values still count from the given one.", "the_layer_alone_in_rev-vdW-DF2": {"copies_by_their_bonds": {"H to 1 Si": 6, "H to 1 W": 3}}, "search": "The learned potential PET-MAD began 18 scans and 40 guesses with the bonds half made, tried tops in 112 further arrangements of the spectators, and refined the lowest. DFT tried 2 of its lowest paths, and a lower one may exist. Moves between sites, of the spectators too, are taken to be faster than the step.", "known_errors": ["Against 15 barriers of small molecules on Ru, Rh, Ir and NiAl, derived from measurements (three are those of functionals that match molecular beams, one of them RPBE), the mean absolute error was 0.41 eV (46% of the mean size) in rev-vdW-DF2, 0.50 (55%) in r²SCAN+rVV10, 0.35 (39%) in optB88-vdW and 0.16 (18%) in RPBE. On average rev-vdW-DF2 put the 7 from the gas 0.56 eV (77%) too low, the 5 splittings on the surface 0.29 eV (31%) too low and the 3 recombinations 0.28 eV (22%) too high. In rev-vdW-DF2, 29 differences between them of over 0.2 eV (0.87 on average) were 58% off, and 86% had the right sign. So rev-vdW-DF2 missed our pass mark (0.2 eV and 25%, with differences under 50% off and 85% right in sign). RPBE met it. Trends between faces are barely tested. No measured case had a halogen, a precursor or a large ligand, or was on Mo or a silicide.", "In all 26 whole reactions that were checked against tabulated enthalpies (of metal halides, carbonyls and RuO₄), all four methods put the way from the gaseous precursor to the film too far uphill, by a mean 1.6 to 1.9 eV a molecule (47% to 57% of the mean size). Their spread doesn't show this error, and how it's shared among the steps is unknown.", "That check is of clean faces. Among spectators only two values were checked, water's binding among O on Ru and CO's barrier to burning among O on Rh (with 0.44 of a layer, against the measured 0.5), and the mean absolute error was 0.18 eV (20% of the mean size) in rev-vdW-DF2, 0.33 (37%) in r²SCAN+rVV10, 0.18 (21%) in optB88-vdW and 0.27 (30%) in RPBE. These are too few for a pass.", "A lower arrangement may exist. A fragment that is no step's reactant has seldom had such a start.", "Of 161 random states and tops on covered faces, a search twice as long from another seed found one lower by over 0.1 eV for 29 (18%), by 1.12 eV at most, and only a higher one for 25. It found one for 1 of the 2 that had none.", "In 14 random cases with no spin in the narrower cells, VASP's r²SCAN+rVV10 gave the saddles' heights over their two ends within 0.008 eV of this program's on average (1.0% of their mean size), and 0.04 eV at worst."], "outcome": "On the lowest proposed path DFT couldn't converge this step's saddle, so the barrier is only an estimate, which may be too high or too low. The top is no stationary point: DFT relaxed it with its reacting coordinates held where PET-MAD's path was highest, and with springs on any other bond within the adsorbate that was about to part. ", "in_rev-vdW-DF2": {"apart": {"WF6*": "F to 1 Si (×2)", "H*": "H to 1 Si"}, "at_the_top": {"bonds_to_the_slab_Å": {"F3–Si(s)": [1.75]}, "own_bonds_Å": {"W1–F2": 1.86, "W1–F3": 2.15, "W1–F4": 1.85, "W1–F5": 1.88, "W1–F7": 1.85, "F6–H8": 0.95}, "bader_charge_e": -0.61, "bader_charges_e": {"W1": 2.69, "F2": -0.58, "F3": -0.85, "F4": -0.6, "F5": -0.6, "F6": -0.73, "F7": -0.58, "H8": 0.65}, "work_function_eV": {"the_layer_alone": 4.82, "with_it": 5.2}, "moment_of_the_cell_μB": 1.55, "wavenumbers_cm-1": "38i 12i 17 25 47 60 66 84 90 97 124 156 165 188 197 213 224 414 439 648 652 672 677 3509", "to_the_nearest_spectators_Å": ["H8–H(l) 2.44", "F3–H(l) 2.46", "F4–H(l) 2.63"]}}, "notes": ["The clean face's top is no saddle.", "The two faces' tops are bound in unlike ways, so their difference includes a change of path."], "run_times": ["a search for a fragment's layers with the learned potential PET-MAD (113 atoms): 2,451 s on 16 vCPUs (AMD EPYC).", "anneals by molecular dynamics, and relaxations with a learned potential, and not DFT (93 atoms): 118 s on one shared H100.", "relaxations with a learned potential, and not DFT (93 atoms): 2 s on one shared H100.", "rev-vdW-DF2 relaxation of a slab in our DFT code, 5 runs (93 atoms): 58 to 84 s each on 16 vCPUs (AMD EPYC, Intel Xeon).", "rev-vdW-DF2 single point on a slab in our DFT code, with a search for lower electronic states, 3 runs (93 atoms): 25 to 241 s each on 16 vCPUs (AMD EPYC).", "a search for a fragment's poses with the learned potential PET-MAD (91 atoms): 800 s on 16 vCPUs (AMD EPYC).", "a search for a step's saddles with the learned potential PET-MAD, 2 runs (92 to 101 atoms): 3,866 to 4,883 s each on 16 vCPUs (AMD EPYC, Intel Xeon).", "a search for a fragment's poses among spectators with the learned potential PET-MAD (100 atoms): 491 s on 16 vCPUs (Intel Xeon).", "rev-vdW-DF2 search for a saddle and its ends in our DFT code, with the learned potential PET-MAD choosing the steps (101 atoms): 8,622 s on 16 vCPUs (Intel Xeon).", "r²SCAN+rVV10 single point on a slab in our DFT code, with a search for lower electronic states (93 atoms): 112 s on 16 vCPUs (AMD EPYC).", "optB88-vdW single point on a slab in our DFT code, with a search for lower electronic states (93 atoms): 31 s on 16 vCPUs (AMD EPYC).", "RPBE single point on a slab in our DFT code, with a search for lower electronic states (93 atoms): 34 s on 16 vCPUs (AMD EPYC).", "rev-vdW-DF2 single point on a slab in our DFT code, with a search for lower electronic states (101 atoms): 152 s on 32 vCPUs (AMD EPYC).", "r²SCAN+rVV10 single point on a slab in our DFT code, with a search for lower electronic states (101 atoms): 353 s on 32 vCPUs (AMD EPYC).", "optB88-vdW single point on a slab in our DFT code, with a search for lower electronic states (101 atoms): 309 s on 32 vCPUs (Intel Xeon).", "RPBE single point on a slab in our DFT code, with a search for lower electronic states (101 atoms): 134 s on 32 vCPUs (Intel Xeon).", "rev-vdW-DF2 force constants of an adsorbate by finite differences in our DFT code, 2 runs (101 atoms): 711 to 960 s each on 16 vCPUs (Intel Xeon)."]}